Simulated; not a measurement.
{"fragment": "CHOH", "formula": "CH2O", "covered_by": "PhEt*, 3 in the cell, or 1.8 a nm²", "abbreviations": {"PhEt": "ethylbenzene, C8H10"}, "face": "Ru(10-15)", "about": "Part of a network of reactions for the thermal atomic layer deposition of Ru on itself. The slab was cut from the crystal at rev-vdW-DF2's lattice (a = 2.711, c = 4.276 Å), and is 7.2 Å thick, with its lowest 50% of atoms held. It has narrow (0001) terraces, between steps of both close-packed sorts. In rev-vdW-DF2's tests of this slab with Cl, CO and an adatom, a finer k-mesh than the energies' moved an energy of adsorption by up to 0.01 eV (0.6%), a wider cell (where the site was the same) by 0.01 eV (0.6%), and more held layers by 0.13 eV (7.0%), where the percentages are of those energies' mean size.", "method": "Plane-wave PAW DFT in our DFT code. rev-vdW-DF2 made the structures and vibrations, from starts that learned potentials proposed, and r²SCAN+rVV10, optB88-vdW and RPBE are single points on those structures. optB88-vdW is close kin to rev-vdW-DF2, so their agreement shows little. RPBE has no dispersion, so it binds large fragments too weakly, to the slab and to each other. A star marks what is adsorbed. Energies are electronic, with no zero-point energy unless they say so. PET-MAD ran with D3 dispersion. The slab is Ru100, with its lowest 50 atoms held, in a cell of 1.69 nm² by 25 Å, with a dipole correction. Its k-mesh is 2×2 shifted for structures and 2×2 shifted for energies, which are extrapolated from a Gaussian smearing of 0.2 eV. Each energy had a search for lower electronic states. rev-vdW-DF2's also tested for a magnet, and the other methods have spin only where it found one. In a bond or a structure the slab's atoms are marked (s) and the layer's (l), and z is from the slab's highest atom under the layer alone. Atoms count as bonded within 1.22 times the sum of their covalent radii plus 0.1 Å, and hollows of different stacking aren't told apart. Wavenumbers are with the slab held still, so by the reduced mass the stretch of a bond to one of its atoms is too low, by up to about half where that atom is much the lighter. The layer is held still too, so the stretch of a heavy atom's bond to one of its light atoms can be several times too low. The layer's copies are spectators, and whatever the equation names is added to them. Every structure has that same count, which stay whole on the slab but are arranged anew, and its energy is taken against the layer alone, as its own search arranged it, which needn't be the lowest way. What is added can squeeze the spectators into the rest of a small cell, which can cost more than on a wide face at this coverage. Only a metal atom that is added, bare or in a complex, may bond to spectators, and not if one of its ligands is their like. Any other bond to one counts as another species, and so as another step. Whether such a layer would form, or last at a process's temperature, isn't tested here.", "the_layer_alone_in_rev-vdW-DF2": {"copies_by_their_bonds": {"C to 1 Ru (×6)": 2, "C to 1 Ru (×5)": 1}}, "known_errors": ["Against 9 binding energies of H, O and small molecules on Ru, Rh and Ir, derived from measurements, the mean absolute error was 0.33 eV (29% of the mean size) in rev-vdW-DF2, 0.49 (43%) in r²SCAN+rVV10, 0.33 (29%) in optB88-vdW and 0.29 (25%) in RPBE. In rev-vdW-DF2, all of them were too strong. RPBE's error is mostly that of NH₃ and two alkanes, which it binds too weakly or not at all. In rev-vdW-DF2, 7 differences between them of over 0.2 eV (0.61 on average) were 25% off, and 100% had the right sign. So rev-vdW-DF2 missed our pass mark (0.2 eV and 25%, with differences under 50% off and 85% right in sign). Trends between faces are barely tested. No measured case had a halogen, a precursor or a large ligand, or was on Mo or a compound.", "That check is of clean faces. Among spectators only two values were checked, water's binding among O on Ru and CO's barrier to burning among O on Rh (with 0.44 of a layer, against the measured 0.5), and the mean absolute error was 0.18 eV (20% of the mean size) in rev-vdW-DF2, 0.33 (37%) in r²SCAN+rVV10, 0.18 (21%) in optB88-vdW and 0.27 (30%) in RPBE. These are too few for a pass.", "A lower arrangement may exist. A fragment that is no step's reactant has seldom had such a start.", "Of 161 random states and tops on covered faces, a search twice as long from another seed found one lower by over 0.1 eV for 29 (18%), by 1.12 eV at most, and only a higher one for 25. It found one for 1 of the 2 that had none.", "In 14 random cases with no spin in the narrower cells, VASP's r²SCAN+rVV10 gave the saddles' heights over their two ends within 0.008 eV of this program's on average (1.0% of their mean size), and 0.04 eV at worst."], "search": "The learned potential PET-MAD relaxed 66 starts, and then 32 changes to the lowest. Some were set aside, as it bonded to a spectator (3 starts). Another learned potential relaxed the lowest again. DFT relaxed 4 of the proposed structures.", "reaction": "CH4(g) + H2O(g) → CHOH* + 2 H2(g)", "its_energy_eV": {"covered": {"rev-vdW-DF2": 0.89, "r²SCAN+rVV10": 0.95, "optB88-vdW": 0.85, "RPBE": 1.7, "range": "0.85 eV, 77% of their mean size (0.10 eV without RPBE)", "signs": "agree"}, "clean": {"rev-vdW-DF2": 0.85, "r²SCAN+rVV10": 0.91, "optB88-vdW": 0.85, "RPBE": 1.5}}, "rise_from_the_clean_face_eV": {"rev-vdW-DF2": 0.04, "r²SCAN+rVV10": 0.05, "optB88-vdW": 0.0, "RPBE": 0.2, "range": "0.20 eV, of values near zero (0.05 eV without RPBE)", "signs": "too near zero to tell"}, "in_rev-vdW-DF2": {"bonded": "C to 2 Ru", "bonded_on_the_clean_face": "C to 2 Ru", "bonds_to_the_slab_Å": {"C1–Ru(s)": [2.05, 2.06]}, "own_bonds_Å": {"C1–H2": 1.11, "C1–O3": 1.4, "O3–H4": 0.98}, "bader_charge_e": -0.36, "bader_charges_e": {"C1": 0.14, "H2": 0.03, "O3": -1.05, "H4": 0.53}, "work_function_eV": {"the_layer_alone": 3.6, "with_it": 3.71}, "wavenumbers_cm-1": "78 113 232 361 390 459 721 996 1108 1314 2869 3461", "to_the_nearest_spectators_Å": ["H2–H(l) 2.24", "H2–H(l) 2.61", "O3–H(l) 2.99"], "structure_Å": "C1 0.00 0.00 1.49; H2 -0.86 -0.46 2.02; O3 0.87 0.47 2.48; H4 1.65 0.83 2.00; Ru(s) -0.60 1.27 -0.01; Ru(s) 0.74 -1.20 0.00; H(l) -2.97 0.07 1.50; H(l) -1.24 -3.04 1.93; H(l) -0.52 3.11 2.32"}, "notes": ["Some of the clean face's values are from a cell of another width."], "run_times": ["a search for a fragment's layers with the learned potential PET-MAD (190 atoms): 4,506 s on 16 vCPUs (AMD EPYC).", "anneals by molecular dynamics, and relaxations with a learned potential, and not DFT (154 atoms): 36 s on one shared H100.", "relaxations with a learned potential, and not DFT, 2 runs (154 to 158 atoms): 2 s each on one shared H100.", "rev-vdW-DF2 relaxation of a slab in our DFT code, 8 runs (154 to 158 atoms): 622 to 1,368 s each on 16 vCPUs (AMD EPYC, Intel Xeon).", "rev-vdW-DF2 single point on a slab in our DFT code, with a search for lower electronic states, 4 runs (154 to 158 atoms): 62 to 1,613 s each on 16 vCPUs (AMD EPYC, Intel Xeon).", "a search for a fragment's poses with the learned potential PET-MAD (104 atoms): 361 s on 16 vCPUs (Intel Xeon).", "a search for a fragment's poses among spectators with the learned potential PET-MAD (158 atoms): 754 s on 16 vCPUs (Intel Xeon).", "r²SCAN+rVV10 single point on a slab in our DFT code, with a search for lower electronic states, 2 runs (154 to 158 atoms): 461 to 641 s each on 16 vCPUs (AMD EPYC, Intel Xeon).", "optB88-vdW single point on a slab in our DFT code, with a search for lower electronic states, 2 runs (154 to 158 atoms): 117 to 121 s each on 16 vCPUs (AMD EPYC, Intel Xeon).", "RPBE single point on a slab in our DFT code, with a search for lower electronic states, 2 runs (154 to 158 atoms): 124 to 196 s each on 16 vCPUs (Intel Xeon).", "rev-vdW-DF2 force constants of an adsorbate by finite differences in our DFT code (158 atoms): 1,574 s on 16 vCPUs (Intel Xeon)."]}